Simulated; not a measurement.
{"formula": "KF", "space_group": "Fm-3m", "property": "relaxed structure and ground state", "method": {"name": "BLYP", "program": "dft", "in_general": "The crystal is relaxed with density functional theory in a plane-wave PAW code, using BLYP, a GGA functional, with spin. DFT starts from a learned potential's guess (PET-MAD or PET-OMat) where that lies near the starting structure, and from the starting structure too where the guess goes far. A few collinear magnetic orders are tried wherever a moment survives, and the relaxation keeps the starting symmetry unless such an order lowers it. All this is at 0 K, for perfectly ordered crystals, without zero-point energy, spin–orbit coupling, a Hubbard U or long-range dispersion forces."}, "structure": {"cell": {"a": 5.46}, "sites": [["K", "4a", 0, 0, 0], ["F", "4b", 0.5, 0.5, 0.5]], "relaxed_in": "BLYP", "starting_structure": "a measured one from the Crystallography Open Database", "before_relaxation": {"space_group": "Fm-3m", "cell": {"a": 5.347}, "sites": [["K", "4a", 0, 0, 0], ["F", "4b", 0.5, 0.5, 0.5]]}}, "values": {"volume_Å3_per_atom": 20.35, "density_g_per_cm3": 2.37, "formation_energy_eV_per_atom": -2.835, "band_gap_eV": 5.89, "least_direct_gap_eV": 5.89, "magnetic_order": "none"}, "measured": ["Measured at an unlisted temperature: a = 5.347 Å (Wyckoff, Crystal Structures, volume 1, 1963; COD 9008652). The relaxed volume is 6.5% larger."], "notes_on_the_results": {"notes": ["Relaxed KF: space group Fm-3m, 2 atoms in the primitive cell, 20.35 Å³ per atom, 2.37 g/cm³", "Neighbours: K has 6 F at 2.73 Å [KF₆ octahedron]. F has 6 K at 2.73 Å. The shortest K–K distance is 3.86 Å.", "Formation energy: −2.835 eV per atom, from bcc K (space group Im-3m) and F₂ molecules.", "Magnetism: no moments survive from a start with parallel spins.", "Band gap (BLYP): 5.89 eV, direct, at Γ."]}, "run_times": {"this_calculation": ["BLYP single point, 2 runs (2 atoms): 1 s (6×6×6 k-mesh, spin-polarised) and 1 s (1,024 k-points) on 4 vCPUs (Intel Xeon).", "BLYP relaxation (2 atoms, 6×6×6 k-mesh, 4 steps): 1 s on 4 vCPUs (Intel Xeon).", "BLYP single point with band energies, 2 runs (2 atoms, 6×6×6 k-mesh): 1 s (bands at 68 k-points) and 1 s (bands at 2 k-points) on 4 vCPUs (Intel Xeon).", "Together these used 20 vCPU-seconds."]}}